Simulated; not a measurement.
{"material": "amorphous C₈₆H₁₄ at 3.024 g/cm³", "family": "covalent amorphous films", "design": {"base": "C", "second": "H", "second_percent": 14, "third": null, "third_percent": 0, "fourth": null, "fourth_percent": 0, "packing": 95}, "nominal_atomic_percent": {"C": 86.0, "H": 14.0}, "method": "One cell of this glass, which learned potentials quenched from the melt and DFT then relaxed. One cell's values scatter about the glass's. Springs hindered gas molecules from forming while it was hot, and where there is Si they also hinder any O from bonding to C or H. The density is an input. So fast a quench leaves far more dangling bonds than a real film has, and the composition may really crystallise or unmix. VASP then calculated the cells in r²SCAN+rVV10 at one k-point, without spin. A cell counts as relaxed if no force is over 0.15 eV/Å. A learned potential proposes how the ions follow a strain or a field, and directions in which it slides are pinned. That can leave one cell's modulus a fifth too high. The moduli are Voigt's averages, an upper bound. Neighbours are counted within 0.4 Å of the sum of their covalent radii but not across four-membered rings, and their means are over the atoms other than hydrogen. The mean bond length averages each kind of bond's median, and leaves out bonds to hydrogen. The formation energy is from the elements' crystals and molecules, whose runs had their own cutoff and k-meshes, with no correction. The electrons' responses are plain r²SCAN's. The spectrum is of independent electrons on a finer mesh, with the empty bands raised by HSE06's shift. The index is at 633 nm, from ε∞ in a finite field, with that spectrum's dispersion. A defect's absorption can pull a cell's index below √ε∞.", "check_against_measurements": {"summary": "Against measurements on deposited films, at their measured densities, this method's mean error, and its root-mean-square error in a change, were: Young's modulus 15% high and 31% (9 cases, and 4 with no value); index 31% high and 76% (10 cases, and 7 with no value); dielectric constant κ 4% low and 23% (13 cases, and 1 with no value). Over amorphous materials of all sorts, they were 1% high and 2% for 50 bond lengths, and 1% high and 13% for 53 coordination numbers. The index did no better than predicting no change. No formation energy or thermal conductivity was compared.", "properties": {"Young's modulus": {"bar": "missed, with an error in a change of 31%, against a bar of 22% and 143% for predicting no change", "least_change_taken_as_resolved": "37%"}, "dielectric constant κ": {"bar": "missed, with an error in a change of 23%, against a bar of 15% and 40% for predicting no change", "least_change_taken_as_resolved": "27%"}, "mean bond length": {"bar": "missed, with an error in a change of 2.7% among films, against a bar of 2% and 22% for predicting no change", "least_change_taken_as_resolved": "4%"}, "mean coordination number": {"bar": "missed, with an error in a change of 13% (15% among films), against a bar of 10% and 69% for predicting no change", "least_change_taken_as_resolved": "17%"}}, "failed": {"refractive index": "an error in a change of 76%, against a bar of 3.5% and 18% for predicting no change"}}, "atoms_in_the_cell": {"C": 97, "H": 16}, "density_g_per_cm3": 3.024, "youngs_modulus_gpa": 675.893, "mean_coordination": 3.691, "mean_bond_length_angstrom": 1.509, "formation_energy_ev_per_atom": 0.438, "pressure_gpa": 22.473, "bulk_modulus_gpa": 372.383, "shear_modulus_gpa": 282.212, "hse06_gap_between_levels_at_gamma_ev": 0.251, "failures": ["It gave no response to a field. Its gap in r²SCAN is under 0.25 eV, which is too narrow for a finite field."], "structure_from_the_learned_potential": {"cubic_cell_side_angstrom": 8.656, "positions_angstrom": {"C": [[3.057, 1.712, 0.345], [4.515, 0.411, 4.433], [3.849, 1.435, 6.601], [7.365, 1.838, 8.351], [7.895, 4.18, 0.082], [4.51, 2.917, 3.052], [7.439, 5.241, 6.586], [0.988, 2.561, 0.124], [6.062, 8.03, 0.885], [7.47, 2.619, 6.96], [8.627, 7.389, 3.922], [6.659, 7.67, 2.991], [0.879, 0.205, 8.157], [5.713, 7.172, 2.007], [5.343, 0.591, 0.648], [8.078, 7.106, 2.637], [1.307, 4.51, 5.34], [1.614, 3.562, 1.036], [6.054, 0.236, 6.479], [5.448, 7.759, 7.127], [6.31, 7.431, 4.456], [3.705, 6.042, 1.372], [5.674, 2.857, 2.176], [5.851, 1.74, 8.567], [1.319, 6.453, 7.341], [3.254, 2.943, 2.563], [3.51, 8.372, 1.815], [1.046, 4.102, 6.882], [0.964, 8.04, 5.817], [8.359, 6.732, 8.63], [8.132, 4.031, 7.207], [6.956, 2.441, 4.131], [2.221, 3.59, 4.591], [0.934, 8.409, 4.378], [0.557, 4.912, 3.022], [8.217, 7.624, 6.202], [5.308, 3.783, 7.051], [0.905, 3.513, 2.436], [1.323, 0.784, 1.832], [5.396, 2.933, 0.787], [0.081, 4.677, 4.484], [6.257, 5.177, 4.282], [1.546, 2.758, 7.336], [1.758, 5.126, 7.774], [0.154, 0.933, 3.88], [5.315, 6.276, 4.573], [6.045, 2.695, 6.424], [5.929, 2.785, 4.986], [8.614, 5.399, 0.721], [7.576, 0.261, 6.669], [8.207, 5.613, 2.162], [4.129, 3.518, 7.691], [7.561, 5.468, 5.047], [2.27, 5.7, 5.27], [3.557, 3.834, 5.019], [2.056, 3.123, 3.319], [3.615, 5.032, 5.62], [8.346, 6.44, 7.146], [2.258, 8.351, 3.788], [1.492, 0.418, 6.782], [7.686, 7.006, 4.958], [8.195, 1.612, 6.115], [2.994, 0.212, 6.852], [2.32, 0.006, 2.467], [3.049, 3.079, 1.141], [3.987, 6.726, 3.757], [1.865, 5.652, 2.855], [2.662, 6.015, 3.879], [3.183, 2.411, 7.536], [3.886, 1.583, 5.074], [5.578, 5.776, 8.351], [1.046, 1.734, 6.371], [4.547, 2.848, 4.538], [0.267, 1.262, 2.515], [4.248, 7.132, 2.276], [1.478, 4.983, 0.579], [5.843, 0.066, 4.993], [4.296, 7.011, 6.69], [6.933, 2.652, 2.748], [5.367, 1.481, 7.032], [8.034, 1.718, 4.679], [7.937, 0.402, 8.112], [3.228, 7.699, 5.987], [1.569, 1.227, 0.463], [5.861, 5.141, 7.012], [1.07, 7.416, 8.51], [4.229, 3.818, 0.449], [1.937, 6.915, 6.076], [4.805, 5.839, 5.968], [6.007, 7.18, 8.225], [7.305, 7.808, 0.146], [3.503, 7.977, 4.514], [8.267, 2.534, 2.067], [2.382, 5.681, 1.544], [8.213, 2.741, 0.548], [4.565, 5.295, 0.518], [3.989, 0.636, 0.89]], "H": [[4.663, 0.668, 3.38], [2.822, 4.989, 7.591], [8.547, 7.733, 1.898], [8.347, 3.673, 4.456], [7.271, 5.095, 2.233], [1.472, 2.005, 5.418], [5.923, 4.247, 4.74], [3.813, 6.663, 7.601], [1.743, 7.289, 0.687], [2.876, 1.569, 4.702], [3.218, 8.506, 7.851], [6.759, 0.095, 2.858], [6.347, 4.882, 3.265], [6.0, 6.156, 1.792], [6.533, 0.74, 4.543], [6.831, 4.327, 0.239]]}}, "structure_relaxed_by_dft": {"cubic_cell_side_angstrom": 8.656, "positions_angstrom": {"C": [[3.054, 1.714, 0.349], [4.508, 0.4, 4.438], [3.852, 1.416, 6.611], [7.374, 1.847, 8.351], [7.893, 4.187, 0.079], [4.507, 2.91, 3.063], [7.44, 5.249, 6.59], [0.989, 2.564, 0.13], [6.076, 8.077, 0.897], [7.471, 2.626, 6.962], [0.017, 7.309, 3.917], [6.673, 7.658, 2.983], [0.887, 0.206, 8.154], [5.708, 7.188, 1.999], [5.372, 0.637, 0.701], [8.071, 7.071, 2.635], [1.306, 4.495, 5.345], [1.612, 3.569, 1.048], [6.064, 0.235, 6.469], [5.474, 7.741, 7.111], [6.31, 7.433, 4.451], [3.691, 6.042, 1.384], [5.685, 2.874, 2.186], [5.868, 1.757, 8.58], [1.306, 6.447, 7.343], [3.26, 2.942, 2.567], [3.512, 8.374, 1.802], [1.046, 4.1, 6.882], [0.969, 8.038, 5.806], [8.359, 6.742, 8.638], [8.133, 4.033, 7.206], [6.972, 2.46, 4.141], [2.209, 3.572, 4.587], [0.946, 8.388, 4.361], [0.54, 4.911, 3.026], [8.224, 7.631, 6.188], [5.314, 3.774, 7.067], [0.892, 3.511, 2.444], [1.301, 0.773, 1.817], [5.406, 2.957, 0.79], [0.077, 4.683, 4.486], [6.252, 5.18, 4.26], [1.549, 2.757, 7.345], [1.756, 5.12, 7.777], [0.157, 0.931, 3.873], [5.312, 6.282, 4.56], [6.04, 2.679, 6.429], [5.943, 2.744, 4.996], [8.609, 5.396, 0.717], [7.588, 0.267, 6.666], [8.189, 5.599, 2.156], [4.124, 3.515, 7.69], [7.553, 5.477, 5.045], [2.276, 5.682, 5.283], [3.567, 3.827, 5.015], [2.045, 3.109, 3.326], [3.628, 5.015, 5.619], [8.342, 6.449, 7.151], [2.262, 8.387, 3.777], [1.498, 0.415, 6.78], [7.679, 7.013, 4.949], [8.199, 1.614, 6.121], [2.998, 0.195, 6.861], [2.31, 0.005, 2.453], [3.047, 3.098, 1.141], [3.988, 6.728, 3.759], [1.826, 5.701, 2.877], [2.669, 5.986, 3.893], [3.183, 2.395, 7.545], [3.884, 1.567, 5.089], [5.569, 5.795, 8.357], [1.053, 1.736, 6.376], [4.545, 2.823, 4.554], [0.248, 1.255, 2.502], [4.248, 7.139, 2.283], [1.468, 4.984, 0.583], [5.839, 0.063, 4.985], [4.312, 7.0, 6.677], [6.934, 2.674, 2.745], [5.372, 1.469, 7.049], [8.044, 1.721, 4.675], [7.945, 0.414, 8.112], [3.23, 7.688, 5.988], [1.569, 1.227, 0.459], [5.875, 5.138, 7.022], [1.072, 7.415, 8.511], [4.212, 3.83, 0.446], [1.943, 6.904, 6.079], [4.815, 5.833, 5.954], [5.993, 7.191, 8.219], [7.31, 7.837, 0.167], [3.491, 7.981, 4.51], [8.274, 2.546, 2.069], [2.369, 5.695, 1.555], [8.216, 2.748, 0.55], [4.546, 5.305, 0.515], [4.008, 0.654, 0.921]], "H": [[4.647, 0.663, 3.389], [2.823, 4.988, 7.596], [8.565, 7.7, 1.913], [8.328, 3.686, 4.458], [7.255, 5.065, 2.191], [1.486, 2.015, 5.427], [5.857, 4.284, 4.686], [3.836, 6.654, 7.594], [1.748, 7.308, 0.691], [2.872, 1.553, 4.714], [3.21, 8.483, 7.861], [6.811, 0.079, 2.867], [6.366, 4.938, 3.231], [5.999, 6.173, 1.767], [6.492, 0.734, 4.509], [6.822, 4.303, 0.247]]}}, "run_times": ["melt and quenches on learned NEPs in LAMMPS, and an anneal on PET-MAD-S 1.6, 6 runs (113 to 114 atoms): 8,054 to 8,229 s each on 4 vCPUs (AMD EPYC).", "r²SCAN+rVV10 relaxation in VASP, 5 runs (113 to 114 atoms): 273 to 507 s each on 16 vCPUs (AMD EPYC, Intel Xeon).", "a step, with no result, 4 runs: 45 to 1,068 s each on 16 vCPUs (AMD EPYC, Intel Xeon).", "r²SCAN+rVV10 elastic constants in VASP, 5 runs (113 to 114 atoms): 437 to 1,024 s each on 16 vCPUs (AMD EPYC, Intel Xeon).", "HSE06 levels in VASP, 4 runs (113 to 114 atoms): 54 to 363 s each on 16 vCPUs (AMD EPYC, Intel Xeon).", "r²SCAN optical spectrum in VASP, 4 runs (113 to 114 atoms): 234 to 343 s each on 16 vCPUs (AMD EPYC, Intel Xeon)."]}